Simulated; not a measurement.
{"formula": "Ti2Ge", "space_group": "P4/nmm", "property": "phonon-limited electrical resistivity", "method": {"name": "An attempt at harmonic phonons and their coupling to the electrons by linear response in r²SCAN, without spin–orbit coupling, and then at the Boltzmann equation, whose result our own script scales to the converged plasma energy", "program": "dft", "known_error": "In our tests it gave 0.35 to 1.6 times the measured resistivities of 37 compounds, and typically 0.85 times."}, "notes": ["Spin fluctuations are left out, and if they are strong here they would add to the resistivity.", "The remaining notes are on the crystal's structure and ground state.", "r²SCAN can give a metal moments that are too large, or that the real one lacks, and can choose the wrong order."], "caution": "Some of these results are doubtful; see the notes after them.", "values": {"resistivity_300K_microohm_cm": null}, "structure": {"origin_choice": 2, "cell": {"a": 3.708, "c": 7.133}, "sites": [["Ti", "2a", 0.75, 0.25, 0], ["Ti", "2c", 0.25, 0.25, 0.3576], ["Ge", "2c", 0.25, 0.25, 0.7252]], "relaxed_in": "r²SCAN", "starting_structure": "a calculated one from the Alexandria database"}, "ground_state": {"method": "r²SCAN", "program": "dft", "energy_above_hull_meV_per_atom": 25, "magnetic_order": "antiferromagnetic"}, "notes_on_the_results": {"notes": ["No value is given. The ground state has moments, which a run in PBEsol didn't keep, and this calculation is of the crystal without them.", "The run's numbers follow all the same. They may be far off.", "The DFT code relaxed the crystal again in r²SCAN, where its volume is 0.6% smaller. Linear response gave its harmonic phonons and their coupling to the electrons, on a mesh that stands for a supercell 11 Å wide. The electrons' smearing of 0.4 eV, with which the phonons were calculated, can hide a weak charge-density wave. For the sums over the Fermi surface, the phonons and their coupling were interpolated onto a much denser mesh.", "By the Boltzmann equation, phonons give a perfect crystal 40.0 μΩ cm at 300 K, as the inverse of its mean conductivity. It is 30.5 in the plane of a and b, and 105 along c.", "Carriers, in r²SCAN: a plasma energy of 3.76 eV, 0.81 states per eV per atom at the Fermi level, and a root mean square speed of 0.33 × 10⁶ m/s. The plasma energy is a root mean square over directions. It is 4.32 in the plane of a and b, and 2.21 along c.", "Scattering: λ = 0.47, and λ_tr = 0.51 with each collision counted by how much it turns the current. Half of λ_tr comes from phonons under 21.9 meV. The lifetime, by Drude's formula, is 8.68 fs.", "In μΩ cm, the resistivity is 1207 λ_tr over the square of the plasma energy in eV, times 0.93 for how fully 300 K excites the phonons, and times 0.99 for the rest: the current favours the states that scatter least, and the bands change within kT of the Fermi level. With only the temperature and the phonons' excitation changed, as in Ziman's formula, it rises by 0.380% per K at 300 K, and falls to 4.85 μΩ cm at 77 K, where that formula errs high. Half of the resistivity at 77 K comes from phonons under 17.1 meV.", "The mean free path, weighted by the current, is 3.34 nm. A square wire 8 nm wide along a, the best of three directions at right angles, would have 41.5 μΩ cm, if its walls scatter every electron diffusely. Wires in other directions may differ: in our two tests on cubic metals, they gave up to 7% more in NiAl, and about twice as much in ReO₃.", "By Drude's formula, the resistivity is scaled from the plasma energy on the Fermi surface's mesh to the converged one. The mean free path isn't scaled, and its change with the mesh isn't given. With an eighth of the points on the mesh for the Fermi surface, the resistivity comes out 2% lower, and changes by up to 2% along single directions, and the wire's differs by 2%. The full mesh's density of states is within 3% of the converged one. The phonons' own mesh wasn't refined. At q = (0.5, 0, 0), q = (0.5, 0, 0.5), q = (0.5, 0.5, 0) and q = (0.5, 0.5, 0.5) in the reciprocal axes of the cell that is given, where a distortion would double the primitive cell, the phonons are merely interpolated, so an instability there could be missed.", "The remaining notes are on the crystal's structure and ground state.", "The crystal lies 25 meV per atom above another structure of this formula, one from Alexandria in space group P-62m.", "In its magnetic order, a distortion strains the crystal by up to 0.5% and shifts atoms by up to 0.01 Å, which is averaged out in the structure that is given."]}, "run_times": {"this_property": ["r²SCAN single point, 2 runs (6 atoms): 5 s (100 k-points) and 18 s (968 k-points) on 4 vCPUs (Intel Xeon).", "r²SCAN relaxation (6 atoms, 384 k-points, 5 steps): 20 s on 4 vCPUs (Intel Xeon).", "r²SCAN DFPT electron–phonon coupling with its ground state, Boltzmann resistivity and Eliashberg equations (6 atoms, 486 k-points, 18-point q-mesh, 9,216-point fine k- and q-mesh): 12 min on 60 vCPUs (Intel Xeon).", "Together these used 12 vCPU-hours."]}}